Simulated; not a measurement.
{"property": "core-level binding energies and their shifts (XPS)", "surface": "hydroxylated monoclinic HfO₂(-111), with 2.3 terminal OH and 2.3 bridging OH per nm²", "species": "N2H4 (hydrazine), adsorbed whole. 1 of its N is bonded to 1 Hf of the surface. It donates 2 hydrogen bonds and accepts 1 hydrogen bond.", "structure_from": "r²SCAN+rVV10 in our DFT code relaxed it, after a search with a learned potential. It's the lowest structure found in which the adsorbate stays whole, and its reactions, which may lead lower, weren't searched for. In that functional it lies at -1.75 eV from the clean slab and the free adsorbate.", "series": ["Core levels after adsorption of N2H4 on hydroxylated crystalline oxides, changing the oxide", "Core levels after adsorption of N2H4 on hydroxylated HfO₂, changing its form and face", "Core levels after adsorption of N2H4 on the metals, nitrides and oxides that meet in selective deposition, changing the surface", "Core levels after adsorption of N2H4 on monoclinic HfO₂(-111), changing how the surface is ended"], "slab": "The slab was cut from the bulk crystal, with 3 trilayers, of which the lowest is held. Water was split on it, at places that were sought with the learned potential PET-MAD and ranked in r²SCAN+rVV10. Its back has the same ending, which is held too. Here its cell has 16 H, 78 O, 36 Hf and 2 N in all, on 1.31 nm², which makes 0.76 of the added species per nm². A terminal OH can lean over to bridge two Hf at almost no change of energy, so an adsorbate can move it. On the like face of ZrO₂ every OH is bridging.", "definition": "A binding energy is the energy that takes one electron out of that atom's core shell, with the other electrons relaxed and the nuclei held, as in the main line of an X-ray photoelectron spectrum (XPS). It counts from the clean face's vacuum level, with the substrate's own lines held where they are on the clean face, as spectra are aligned in practice. A measured spectrum counts from the sample's Fermi level, and so lies several eV lower, so it's the distances between the lines here, the substrate's included, that compare with one. A shift is this line less the other, so that a positive one is a higher binding energy. Its initial-state part is the change in the depth of the shell's Kohn–Sham level without a hole, and its final-state part is the rest, which is negative where the hole is better screened. Satellites, multiplets and vibrations are left out.", "method": "Plane-wave PAW DFT in VASP 6.6.1, in r²SCAN, HSE06 and PBEsol, all on that one structure, with a cutoff of 450 eV, real-space projectors, Gaussian smearing of 0.05 eV, the Γ point, and the Coulomb kernel cut off across the vacuum. The PAW files are H, O, Hf_sv_GW and N_GW. Each energy is the difference of two self-consistent total energies, with and without the hole (ΔSCF). The hole is spherical and has no spin, and the rest of the core is frozen. The runs have no spin. The electron leaves the slab. Our own classical correction turns the thin slab, with a hole in every cell, into a thick solid with one hole. It treats the hole as a charge in a layered dielectric (after Komsa and Pasquarello, Phys. Rev. Lett. 110, 095505, 2013), whose permittivity is the slab's own answer to a field in r²SCAN. With a hole the bands' fillings are held, with few or no empty bands, so VASP's warnings of too few bands and of their order are expected. The energy is minimised until a step gains under 3 meV, or for at most 16 steps (twice, if those still gain over 30), in PBEsol from the ground state's orbitals, and then in each other functional from the last one's. That aims at the state which grows out of the ground state, though where the hole pulls an empty level down, electrons can drift into it. Charges are Bader's, from critic2, and count the hole's own. They're only a rough guide to a shift, since a hole makes its atom's basin swell, and the border between two atoms of one element moves easily. So a species' gain of Bader electrons overstates what the hole draws from the slab, most of all where its atom is bonded to the surface. A bond here is a distance within about 0.4 Å of the sum of two covalent radii.", "scale": "The calculation gives only differences, so each functional is made to match one measured line of each element, which no shift depends on: N 1s at 405.52 eV in NH3 gas (as given by Jana and Herbert, 2023); Hf 4f7/2 at 14.2 eV from the Fermi level in hafnium (as given by the X-Ray Data Booklet), with HSE06 made to match r²SCAN on HfCl4 gas instead; O 1s at 539.9 eV in H2O gas (as given by Ozaki et al., 2016). ", "known_errors": "Our lab check was on OH, water and small molecules on oxides, half of them on TiO₂. r²SCAN missed 14 measured shifts between two lines of one element in one sample by 0.30 eV on average, or 11% of their mean size (HSE06 by 0.31 eV and PBEsol by 0.29 eV), and by 1.1 at most, and had the right sign in 14 of the 14 of 0.2 eV or more. It missed 4 distances between lines of unlike elements by 0.34 eV on average, or 0.16% (HSE06 by 0.26 eV and PBEsol by 0.53 eV), and by 0.5 at most. That met our own marks. It had no case like this one, with such a species on this sort of substrate, so these values' errors may be larger. A transition metal's own line in a compound is less sure: r²SCAN missed 6 measured shifts of Ti, Cr, Fe and Co between gases by 0.45 eV on average, or 18% (HSE06 by 0.30 eV). The scale of Hf is set in a metallic crystal, and carries over to other materials less well. On such scales r²SCAN's binding energies of gases were off from measurements by -0.1 to +0.1 eV for Sn, -1.2 to -0.3 eV for Ti, -1.1 to -0.3 eV for Cr, +0.3 to +0.4 eV for Fe and +0.2 to +0.9 eV for Co (at most 0.3%), and no other element was tested. A distance between such a line and another element's has that error too, and shifts between like compounds should be surer. On the molecules by which we chose the PAW files, r²SCAN's shifts differed on average from those of all-electron PySCF, whose whole core relaxes, by 0.04 eV for N (1%; 8 molecules; 0.02 eV in the final-state part alone), 0.04 eV for Hf (2%; 3 molecules; 0.25 eV in the final-state part alone) and 0.03 eV for O (2%; 8 molecules; 0.05 eV in the final-state part alone). In tests on a few insulators and semiconductors, a line moved by 0.03 eV on average and 0.16 at most with the holes twice as far apart, at the same coverage (21 holes, in PBEsol); by 0.03 eV on average and 0.10 at most with a thicker slab (9 holes, in PBEsol); by 0.01 eV on average and 0.08 at most with a finer k-mesh (15 holes, in PBEsol); by 0.03 eV on average and 0.13 at most with a cutoff of 600 eV and exact projectors (9 holes, in r²SCAN). Between our thin slabs of one compound, the distance of the substrate's own lines from each other varies by up to about 0.4 eV (0.7 in SrTiO₃). No shift of a surface species from a free molecule was checked against measurements, and such a one also has the error of the face's vacuum level. The lines are for this coverage, and include the field of the species in the other cells. In three PBEsol tests outside metals, a quarter of the coverage moved a line by 0.14 to 0.37 eV, or 14 to 27% of the species' change to the vacuum level. A line also depends on its structure: bonds 0.02 Å shorter moved one molecule's Hf 4f by 0.22 eV.", "substrate": {"about": "Its own lines are of a hole on one atom near the clean slab's middle, which is only 5 Å under its outermost atoms, moved by their initial-state shifts to the mean of that element's atoms there.", "binding_energy_eV": {"Hf 4f7/2": {"r²SCAN": 21.33, "HSE06": 21.31, "PBEsol": 20.97}, "O 1s": {"r²SCAN": 535.2, "HSE06": 535.2, "PBEsol": 535.35}}, "standard_deviation_of_those_atoms'_levels_in_r²SCAN_eV": {"Hf": 0.05, "O": 0.21}, "electronic_permittivity_in_the_slab's_middle_in_r²SCAN": 4.5, "change_of_the_vacuum_level_from_the_clean_face's_in_r²SCAN_eV": -0.53}, "lines": [{"line": "N 1s", "atom": "N1", "which_is": "N in N2H4, bonded to 2 H and N, and to Hf of the surface", "atoms_like_it_with_itself": 1, "bond_lengths_ang": {"H": [1.02, 1.03], "N": [1.44], "surface Hf": [2.35]}, "hydrogen_bonds": ["donated to O, 1.99 Å from the H"], "height_over_the_clean_face's_outermost_heavy_atom_ang": 0.5, "binding_energy_eV": {"r²SCAN": 405.63, "HSE06": 405.7, "PBEsol": 405.6}, "shifts": [{"from": "free N2H4's N bonded to 2 H and N", "eV": {"r²SCAN": -0.33, "HSE06": -0.3, "PBEsol": -0.4}, "initial-state_part_in_r²SCAN_eV": 1.55, "final-state_part_in_r²SCAN_eV": -1.88}], "in_r²SCAN": {"bader_charge_without_and_with_the_hole_e": [-0.91, -1.01], "species'_gain_of_bader_electrons_with_the_hole": 0.2, "correction_for_the_hole's_images_already_included_eV": 2.59}}, {"line": "N 1s", "atom": "N2", "which_is": "N in N2H4, bonded to 2 H and N", "atoms_like_it_with_itself": 1, "bond_lengths_ang": {"H": [1.02, 1.02], "N": [1.44]}, "hydrogen_bonds": ["accepted from O, 2.21 Å from the H", "donated to O, 2.26 Å from the H"], "height_over_the_clean_face's_outermost_heavy_atom_ang": 1.3, "binding_energy_eV": {"r²SCAN": 405.61, "HSE06": 405.67, "PBEsol": 405.57}, "shifts": [{"from": "free N2H4's N bonded to 2 H and N", "eV": {"r²SCAN": -0.35, "HSE06": -0.32, "PBEsol": -0.43}, "initial-state_part_in_r²SCAN_eV": 1.23, "final-state_part_in_r²SCAN_eV": -1.58}], "in_r²SCAN": {"bader_charge_without_and_with_the_hole_e": [-0.82, -0.92], "species'_gain_of_bader_electrons_with_the_hole": 0.17, "correction_for_the_hole's_images_already_included_eV": 2.69}}, {"line": "Hf 4f7/2", "atom": "Hf3", "which_is": "surface Hf bonded to 6 O, and to N of the species", "atoms_like_it_with_itself": 1, "bond_lengths_ang": {"O": [2.06, 2.12, 2.15, 2.15, 2.16, 2.23], "species N": [2.35]}, "height_over_the_clean_face's_outermost_heavy_atom_ang": -1.8, "binding_energy_eV": {"r²SCAN": 21.39, "HSE06": 21.38, "PBEsol": 21.03}, "shifts": [{"from": "the substrate's own line", "eV": {"r²SCAN": 0.06, "HSE06": 0.07, "PBEsol": 0.06}, "initial-state_part_in_r²SCAN_eV": -0.01, "final-state_part_in_r²SCAN_eV": 0.07}], "in_r²SCAN": {"bader_charge_without_and_with_the_hole_e": [2.65, 2.78], "correction_for_the_hole's_images_already_included_eV": 2.27}}], "agreement_of_the_functionals": {"shifts_whose_sign_they_agree_on": 2, "shifts_whose_sign_they_disagree_on": 0, "other_shifts_within_0.1_eV_of_zero_in_one_or_more": 1, "their_mean_span": "0.07 eV, or 30% of the shifts' mean size"}, "clean_face's_top_atoms'_binding_energies_in_r²SCAN_eV": ["Hf bonded to 7 O, 1.9 Å deep: 21.28", "Hf bonded to 7 O, 2.2 Å deep: 21.59", "Hf bonded to 6 O, 1.9 Å deep: 21.52"], "structure": {"about": "In Å, with z along the outward normal. The atoms with lines are numbered, and the rest of the species and the slab's nearest atoms follow.", "cell_ang": [[11.87, 0.0, 0.0], [-4.945, 11.033, 0.0], [0.0, 0.0, 23.0]], "atoms": ["N1 0.00 0.00 0.00", "N2 -1.15 -0.07 0.87", "Hf3 -0.56 -0.06 -2.28", "H 0.42 0.92 0.09", "H 0.73 -0.70 0.19", "H -0.85 -0.27 1.82", "H -1.71 -0.84 0.53", "O 2.26 -1.82 -0.42", "O -0.49 -0.30 -4.32", "O 1.49 0.51 -2.25", "O 0.56 -1.89 -2.41", "O -1.80 -1.67 -1.58", "O -0.98 2.01 -1.81", "H -2.54 1.46 0.09", "O -2.60 0.37 -3.06", "H 3.09 -1.88 0.07", "O 1.63 3.09 -1.07", "H -4.10 0.22 -0.71", "H 1.50 -3.50 -0.68", "O -3.31 1.67 -0.46", "Hf 2.55 -1.34 -2.41", "O -4.62 -0.56 -1.08", "Hf -2.25 0.51 -5.17", "Hf -3.57 -1.60 -2.67", "Hf -0.69 -3.49 -2.15", "Hf -3.05 2.33 -2.36", "H 2.15 3.84 -0.67"]}, "run_times": ["the ground state of a slab in VASP, in PBEsol and then r²SCAN and then HSE06, with its answer to a field (132 atoms): 2,920 s on 16 vCPUs (Intel Xeon).", "a core hole of a slab in VASP, in PBEsol and then r²SCAN and then HSE06, 3 runs (132 atoms): 1,755 to 2,541 s each on 16 vCPUs (AMD EPYC, Intel Xeon)."]}